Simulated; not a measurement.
{"formula": "Y2Ni3CuGe4", "space_group": "P-4m2", "property": "plasma frequency and Fermi velocity", "method": {"name": "r²SCAN", "program": "The DFT code and BoltzTraP2 26.3.1", "known_error": "In our tests on 28 metals, its plasma frequencies missed the measured ones by 13% in the median and were mostly too high, most of all in the magnets Fe and FeSn, at 1.7 and 2.6 times the measured."}, "notes": ["BoltzTraP2 interpolated the bands from 315 irreducible k-points. The sums over the Fermi surface are at 300 K, without spin–orbit coupling. The plasma frequency is Drude's, unscreened. All electrons are taken to have one mean free path λ, which isn't calculated. Correlations that make electrons heavier are left out."], "structure": {"cell": {"a": 4.062, "c": 9.661}, "sites": [["Y", "2g", 0, 0.5, 0.2496], ["Ni", "1a", 0, 0, 0], ["Ni", "2g", 0, 0.5, 0.6231], ["Cu", "1b", 0.5, 0.5, 0], ["Ge", "1c", 0.5, 0.5, 0.5], ["Ge", "1d", 0, 0, 0.5], ["Ge", "2g", 0, 0.5, 0.8649]], "relaxed_in": "r²SCAN", "starting_structure": "a calculated one from the Alexandria database"}, "values": {"plasma_frequency_eV": 5.11, "rms_fermi_velocity_1e5_m_per_s": 6.42, "resistivity_times_mean_free_path_1e-16_ohm_m2": 12.4, "lowest_plasma_frequency_eV": 4.31, "highest_plasma_frequency_eV": 5.47, "resistivity_times_mean_free_path_along_best_axis_1e-16_ohm_m2": 10.7, "resistivity_times_mean_free_path_along_worst_axis_1e-16_ohm_m2": 18.3}, "ground_state": {"method": "r²SCAN", "program": "dft", "energy_above_hull_meV_per_atom": 0, "magnetic_order": "none"}, "notes_on_the_results": {"notes": ["The plasma frequency is 5.47 eV in the ab plane and 4.31 along c, with a root mean square of 5.11. On their own k-mesh, these sums have 0.39 states per eV and atom at the Fermi level.", "The resistivity times λ is 10.7 × 10⁻¹⁶ Ω m² in the ab plane and 18.3 along c, with a harmonic mean of 12.4."]}, "run_times": {"this_property": ["r²SCAN single point with band energies (10 atoms, 294 k-points, bands at 56 k-points): 22 s on 4 vCPUs (AMD EPYC).", "r²SCAN single point with band energies, 4 runs (10 atoms, 294 k-points): from 15 s (bands at 135 k-points) to 27 s (bands at 320 k-points) on 16 vCPUs, summing to 88 s.", "BoltzTraP2, band interpolation and Boltzmann transport, 3 runs (10 atoms, 6 bands): from 7 s (135 irreducible k-points) to 12 s (56 irreducible k-points) on 4 vCPUs (AMD EPYC), summing to 28 s.", "Together these used 27 vCPU-minutes."]}}